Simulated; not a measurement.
{"formula": "Y2NiPt4Ga3", "space_group": "P-4m2", "property": "Bader charges", "method": {"name": "r²SCAN, with Bader's analysis of the density", "program": "our DFT code", "known_error": "In our tests on over 100 crystals, our DFT code's and VASP's mean charges of an element differed by 0.01 e in the median, and by about 0.3 e at most, in perchlorates, where our DFT code's match a calculation with all the electrons."}, "notes": ["Sites are numbered by element in the order of the structure's list, and are given only where an element's atoms differ by 0.05 e or more.", "A Bader charge is not an oxidation state: in a salt it's usually smaller, and in an alloy it also counts how the atoms share the space.", "Our own script averages the atoms' charges, and gives any maximum of the density on a bond between two like atoms of a non-metal or metalloid to those atoms.", "Electrons between the atoms, as in an electride, count as an atom's unless the density has a maximum there.", "The values leave out spin–orbit coupling."], "structure": {"cell": {"a": 4.039, "c": 10.909}, "sites": [["Y", "2g", 0, 0.5, 0.2424], ["Ni", "1a", 0, 0, 0], ["Pt", "1c", 0.5, 0.5, 0.5], ["Pt", "1d", 0, 0, 0.5], ["Pt", "2g", 0, 0.5, 0.8599], ["Ga", "1b", 0.5, 0.5, 0], ["Ga", "2g", 0, 0.5, 0.6359]], "relaxed_in": "r²SCAN", "starting_structure": "a calculated one from the Alexandria database"}, "values": {"mean_charges_e": {"Y": 1.85, "Ni": 0.02, "Pt": -1.26, "Ga": 0.44}, "charges_of_unlike_sites_e": {"Pt1": -0.95, "Pt2": -0.94, "Pt3": -1.58, "Ga1": 0.48, "Ga2": 0.42}, "mean_basin_volumes_Å3": {"Y": 15.2, "Ni": 13.5, "Pt": 23.3, "Ga": 13.6}}, "ground_state": {"method": "r²SCAN", "program": "our DFT code", "energy_above_hull_meV_per_atom": 59, "magnetic_order": "none"}, "run_times": {"this_property": ["Our DFT code, r²SCAN single point with Bader charges (10 atoms, 486 k-points): 46 s on 4 vCPUs (AMD EPYC)."]}}